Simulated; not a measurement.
{"formula": "Ge4Te3S", "space_group": "P2/c", "property": "Seebeck coefficient against doping and temperature", "of": {"carriers": "holes"}, "method": {"name": "Boltzmann equation at a constant relaxation time, on HSE06's bands with spin–orbit coupling, as our own script fitted them to its levels and r²SCAN's", "program": "The DFT code and BoltzTraP2 26.3.1", "known_error": "In our tests on 16 doped crystals with gaps under 1 eV in r²SCAN, it missed 66 measured coefficients by 20 μV/K in the median, and nine in ten by under 70."}, "notes": ["BoltzTraP2 interpolated the bands from 785 k-points that symmetry leaves distinct, and misses further points near the edges by about 11 meV.", "Each mass is that of one parabolic band with as many holes and the same conductivity or Seebeck coefficient. Those are of the holes alone, and count the undoped crystal's own among them.", "The values without an axis are for grains of all orientations side by side. In so low a symmetry the axes are the conductivity's principal ones, which are found anew at each doping and temperature.", "While one sign of carrier conducts, the coefficient depends on how the relaxation time changes with energy, and not on its length. The second set of values has scattering in proportion to the density of states, which in doped crystals missed measurements by more, nearly always falling short, and sometimes had the wrong sign.", "Doping only moves the Fermi level in the static crystal's bands, which is crude at 10²¹ per cm³. Phonon drag and polarons are left out, and whether the crystal can be so doped or so heated isn't calculated."], "caution": "Some of these results are doubtful; see the notes after them.", "structure": {"cell": {"a": 7.114, "b": 8.612, "c": 7.163, "beta": 110.44}, "sites": [["Ge", "4g", 0.2469, 0.1478, 0.4915], ["Ge", "4g", 0.2774, 0.3375, 0.0244], ["Te", "2e", 0, 0.3674, 0.25], ["Te", "2e", 0, 0.8782, 0.25], ["Te", "2f", 0.5, 0.622, 0.25], ["S", "2f", 0.5, 0.1541, 0.25]], "relaxed_in": "r²SCAN+rVV10", "starting_structure": "a calculated one from the Alexandria database"}, "values": {"net_doping_per_cm3": [1e+18, 1e+19, 1e+20, 1e+21], "seebeck_coefficient_microvolt_per_K": {"300 K": [326, 161, 111, 39], "600 K": [507, 327, 194, 72], "900 K": [255, 407, 251, 99]}, "seebeck_coefficient_with_scattering_by_density_of_states_microvolt_per_K": {"300 K": [256, 79, -4, 19], "600 K": [364, 175, 37, 26], "900 K": [331, 256, 95, 31]}, "seebeck_coefficient_by_axis_microvolt_per_K": {"best conducting": {"300 K": [322, 153, 108, 40], "600 K": [492, 312, 190, 75], "900 K": [203, 402, 251, 102]}, "second": {"300 K": [328, 166, 111, 36], "600 K": [517, 338, 192, 66], "900 K": [329, 406, 245, 89]}, "third": {"300 K": [354, 190, 124, 43], "600 K": [548, 364, 214, 78], "900 K": [267, 433, 270, 106]}}, "conductivity_over_relaxation_time_1e18_per_ohm_m_s": {"300 K": [0.24, 2.2, 17, 110], "600 K": [0.18, 1.8, 15, 110], "900 K": [0.4, 1.5, 13, 96]}, "conductivity_over_relaxation_time_by_axis_1e18_per_ohm_m_s": {"best conducting": {"300 K": [0.42, 3.8, 26, 170], "600 K": [0.29, 2.8, 23, 160], "900 K": [0.63, 2.2, 20, 150]}, "second": {"300 K": [0.24, 2.2, 18, 120], "600 K": [0.19, 1.9, 16, 110], "900 K": [0.42, 1.6, 14, 95]}, "third": {"300 K": [0.061, 0.62, 6.6, 54], "600 K": [0.062, 0.62, 6.1, 50], "900 K": [0.16, 0.59, 5.5, 45]}}, "undoped_seebeck_coefficient_microvolt_per_K": {"600 K": 155, "900 K": 120}, "undoped_seebeck_coefficient_with_scattering_by_density_of_states_microvolt_per_K": {"600 K": 485, "900 K": 314}, "undoped_seebeck_coefficient_by_axis_microvolt_per_K": {"best conducting": {"600 K": 29, "900 K": 41}, "second": {"600 K": 331, "900 K": 251}, "third": {"600 K": 214, "900 K": 122}}, "undoped_conductivity_over_relaxation_time_1e18_per_ohm_m_s": {"600 K": 0.019, "900 K": 0.36}, "undoped_conductivity_over_relaxation_time_by_axis_1e18_per_ohm_m_s": {"best conducting": {"600 K": 0.031, "900 K": 0.58}, "second": {"600 K": 0.02, "900 K": 0.35}, "third": {"600 K": 0.0061, "900 K": 0.14}}, "undoped_carriers_of_each_sign_per_cm3": {"600 K": 6.6e+16, "900 K": 1.6e+18}, "fermi_level_below_the_valence_band_top_eV": {"300 K": [-0.03, 0.05, 0.17, 0.36], "600 K": [-0.14, -0.02, 0.13, 0.35], "900 K": [-0.25, -0.12, 0.07, 0.33]}, "conductivity_mass_in_electron_masses": {"300 K": [0.12, 0.13, 0.17, 0.25], "600 K": [0.15, 0.16, 0.19, 0.27], "900 K": [0.2, 0.2, 0.22, 0.29]}, "seebeck_mass_in_electron_masses": {"300 K": [0.27, 0.31, 0.88, 1.3], "600 K": [0.57, 0.63, 0.98, 1.2], "900 K": [0.9, 0.92, 1.1, 1.2]}, "highest_power_factor_over_relaxation_time_1e10_W_per_m_K2_s": {"300 K": 30, "600 K": 78, "900 K": 120}, "doping_at_that_power_factor_per_cm3": {"300 K": 3e+20, "600 K": 4e+20, "900 K": 4e+20}, "seebeck_coefficient_at_that_power_factor_microvolt_per_K": {"300 K": 81, "600 K": 128, "900 K": 154}, "with_a_coefficient_of_at_least_100_microvolt_per_K": {"highest_power_factor_over_relaxation_time_1e10_W_per_m_K2_s": {"300 K": 27}, "doping_at_that_power_factor_per_cm3": {"300 K": 2e+20}, "seebeck_coefficient_at_that_power_factor_microvolt_per_K": {"300 K": 100}}, "gap_of_these_bands_eV": 0.65}, "ground_state": {"method": "r²SCAN+rVV10", "program": "dft", "energy_above_hull_meV_per_atom": 79, "magnetic_order": "none"}, "notes_on_the_results": {"notes": ["The bands are r²SCAN's, corrected by a fit to HSE06's own levels at 48 k-points. Near the edges the fit misses a point that is left out of it by about 11 meV, on average.", "The bands have a gap of 0.65 eV, against a gap of 0.39 eV in r²SCAN with spin–orbit coupling. HSE06 was made self-consistent on a thin k-mesh, which can widen a narrow gap by about 0.05 eV.", "Within 0.3 eV of their top, the valence bands have maxima at a point near k = (0.43, 0, −0.4) (2 valleys), at Γ (one valley, 0.10 eV lower), at a point near k = (0.17, 0, 0.05) (2 valleys, 0.14 eV lower), at a point near k = (0.23, 0.5, −0.5) (2 valleys, 0.15 eV lower) and further off at other points. Here k is in the reciprocal axes of the conventional cell. Near the conduction band's bottom the fit misses one of HSE06's own levels by 30 meV. Valleys with a barrier of under 15 meV between them count as one.", "The undoped crystal's own electrons and holes change the coefficient by 10 μV/K or more up to 10¹⁹ per cm³ at 900 K, and the second set's often at heavier doping and lower temperature too. Those values hang on the gap, and on giving electrons and holes the same relaxation time.", "The undoped values hang on the gap, and the coefficient above all on the assumption that electrons and holes have the same relaxation time. At 600 K they hold only for a perfect crystal, since a real one's defects can outnumber so few carriers. At 300 K the gap is too wide for the sums to give them.", "The highest power factor is sought among the dopings of 10¹⁷ to 10²¹ per cm³ that give the coefficient the carriers' own sign, and leave the Fermi level within 0.5 eV of the gap. At 300 K its coefficient is under 100 μV/K in size, so the carriers' own conduction of heat would leave a poor thermoelectric.", "The remaining notes are on the crystal's structure and ground state.", "In r²SCAN+rVV10, a gap as narrow as this crystal's is often half the real one, or less."]}, "run_times": {"this_property": ["r²SCAN single point (16 atoms, 24 k-points): 7 s on 4 vCPUs (AMD EPYC).", "r²SCAN single point (16 atoms, 120 k-points): 11 s on 16 vCPUs (AMD EPYC).", "r²SCAN single point with band energies, 5 runs (16 atoms, 60 k-points): from 12 s (bands at 30 k-points) to 26 s (bands at 120 k-points) on 16 vCPUs (AMD EPYC), summing to 95 s.", "r²SCAN+SOC single point with band energies, 17 runs (16 atoms, 48 k-points): from 15 s (bands at 6 k-points) to 98 s (bands at 65 k-points) on 16 vCPUs, summing to 16 min.", "Gaussian-process model of a hybrid's correction to the bands, 4 runs: 5 to 8 s each on 4 vCPUs, summing to 27 s.", "HSE06+SOC single point with band energies, 4 runs (16 atoms, 8 k-points, light settings): from 1.8 min to 2.4 min (both of those: bands at 9 k-points) on 32 vCPUs, summing to 8.6 min.", "BoltzTraP2, band interpolation and Boltzmann transport (16 atoms, 14 bands, 785 irreducible k-points): 25 s on 4 vCPUs (AMD EPYC).", "BoltzTraP2, band interpolation and search for valleys (16 atoms, 14 bands, 785 irreducible k-points): 21 s on 4 vCPUs (AMD EPYC).", "Together these used 9.4 vCPU-hours."]}}